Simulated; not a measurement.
{"formula": "K3Yb(PO4)2", "space_group": "C2/m", "property": "effective masses", "method": {"name": "r²SCAN without spin–orbit coupling or phonons, as the bare bands' conductivity masses, averaged over each edge's carriers at 300 K", "program": "The DFT code and BoltzTraP2 26.3.1"}, "notes": ["A carrier's mass is the harmonic mean over directions.", "The distance to the next band is the least at one k-point, among the states within 0.1 eV of the edge.", "A density-of-states mass is that of one band with both spins which would hold as many carriers.", "Spin–orbit coupling on its heavy atoms can change the masses markedly.", "The moments are held in their order, which a real crystal may have lost at 300 K. Another order, even of nearly the same energy, can halve or double a heavy mass.", "Values are capped at 50 mₑ. A heavier mass is only rough, and the interpolation's noise can make it far too light.", "Coordinates of k are in the reciprocal axes of the conventional cell.", "The remaining notes are on the crystal's structure and ground state.", "r²SCAN binds trivalent Yb too weakly, by about 0.6 eV for each Yb atom beyond its usual error, and divalent YbCl₂ by 0.4, in our tests against measurement. It also puts Yb's filled 4f levels too high, which narrows the gap of a compound of divalent Yb or closes it.", "Beside the open 4f shell of trivalent Ce, Eu or Yb, the gap in r²SCAN usually opens at the 4f levels, and was 4 to 8 times too narrow in our tests on five oxides.", "With spin–orbit coupling a gap in r²SCAN is usually too narrow, so it needn't be nearer the real one than the gap without.", "r²SCAN can choose the wrong magnetic order, or give one to a crystal that really has none."], "caution": "Some of these results are doubtful; see the notes after them.", "structure": {"cell": {"a": 9.506, "b": 5.577, "c": 7.804, "beta": 91.08}, "sites": [["K", "2a", 0, 0, 0], ["K", "4i", 0.3114, 0, 0.2433], ["Yb", "2c", 0, 0, 0.5], ["P", "4i", 0.3461, 0, 0.7253], ["O", "4i", 0.2178, 0, 0.6009], ["O", "4i", 0.2977, 0, 0.9089], ["O", "8j", 0.0623, 0.2742, 0.3096]], "relaxed_in": "r²SCAN", "starting_structure": "a guess, made by putting other elements into another crystal's structure, and relaxing or resizing it with learned potentials"}, "values": {"electron_mass_mₑ": "over 50", "electron_masses_by_direction_mₑ": {"along b": 27, "at 3° from a": "over 50", "at 3° from the normal to the ab plane": "over 50"}, "electron_density_of_states_mass_mₑ": 13, "effective_density_of_conduction_states_at_300_K_per_cm3": 1.1e+21, "conduction_bottom_at": "zone-boundary point k = (0, 0, 0.5)", "distance_to_the_next_conduction_band_of_its_spin_eV": 4.6, "distance_to_the_conduction_bottom_of_the_other_spin_eV": 4.6, "hole_mass_mₑ": 6.4, "hole_masses_by_direction_mₑ": {"along b": 4.7, "at 19° from [10−1]": 5.4, "at 20° from the normal to the ab plane": 14}, "hole_density_of_states_mass_mₑ": 3.4, "effective_density_of_valence_states_at_300_K_per_cm3": 1.6e+20, "valence_top_at": "zone-boundary point k = (1, 0, −0.5)", "distance_to_the_next_valence_band_of_its_spin_eV": 0.07, "distance_to_the_valence_top_of_the_other_spin_eV": 0.23}, "ground_state": {"method": "r²SCAN", "program": "dft", "energy_above_hull_meV_per_atom": 6, "magnetic_order": "ferromagnetic", "kind_of_order_is_decided_in_this_method": false}, "notes_on_the_results": {"notes": ["Electrons, whose edge lies at the zone-boundary point k = (0, 0, 0.5): 26.6 mₑ along b, 59 at 3° from a and 710 at 3° from the normal to the ab plane, with a harmonic mean of 54. Their density-of-states mass, that of one band with both spins which would hold as many carriers as all their valleys do, is 12.5 mₑ. At the edge's own wavevector, the next band of its spin lies 5.51 eV higher. Among the states within 0.1 eV of the edge, that vertical distance falls to about 4.60 eV. The other spin's edge lies about 4.60 eV higher.", "HSE06 puts the conduction bottom at zone-boundary point k = (1, 0, 0), so the electrons' masses may differ from these.", "HSE06 puts the valence top at zone-boundary point k = (1, 0, 0), so the holes' masses may differ from these.", "The gap of these bands, 0.85 eV, is well under HSE06's, 4.46, so their edges may be other states than the real ones, or have other shapes.", "The remaining notes are on the crystal's structure and ground state.", "The crystal lies 6 meV per atom above another structure of this formula, one built by analogy with a form of K₃TmP₂O₈, in space group P2_1/m.", "The magnetic order is undecided, since the lowest states are too close to rank with confidence.", "The gap depends on the order: in r²SCAN and on the same k-points, another state, with opposed spins and no net moment, has a gap that is 0.09 eV wider."], "on_the_method": {"known_error": "We have no test on magnets or on bands as narrow as its electrons' and holes', whose masses depend strongly on the functional, and whose real carriers often hop as small polarons."}}, "run_times": {"this_property": ["r²SCAN single point with band energies, 4 runs (14 atoms, 180 k-points, spin-polarised): from 15 s (bands at 82 k-points) to 72 s (bands at 250 k-points) on 16 vCPUs, summing to 3.3 min.", "BoltzTraP2, band interpolation and Boltzmann transport (14 atoms, 10 bands, 292 irreducible k-points): 5 s on 4 vCPUs (AMD EPYC).", "Together these used 53 vCPU-minutes."]}}